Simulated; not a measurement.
{"material": "Rh(111) on MgO(001) (rock salt structure)", "family": "metal films on oxides and halides", "design": {"metal": "Rh(111)", "substrate": "MgO(001)"}, "interface": "Rh(111) on MgO(001) (rock salt structure)", "metal_structure": "fcc", "model": "A clean film on a clean face, at 0 K. It is strained to a common cell with at least six of its atoms to a layer, and never to a smaller one or a multiple of that, even where the two lattices match, so it usually meets the face at many different sites. The work of adhesion is the work to part them, or twice the metal's surface energy if that is less. The contact angle follows from it by the Young–Dupré equation.", "method": "r²SCAN+rVV10 with PAW at 450 eV, in the DFT code. The learned potential PET-MAD searched for the face's reconstruction and the film's placing, and DFT relaxed the lowest that it found, with the ceramic's lower half held and the film's outer layers rigid. There is no dipole correction. Each material's crystal and surface energy, and an insulator's band edges, were calculated once beforehand, and aren't among this design's timed runs.", "check_against_measurements": {"summary": "The work of adhesion was compared with published wetting, mostly read at second hand (Harding 1970, Ogino 1973, Li 1992, Gladkikh 2015, and others). Nearly all is of liquid drops, whose works were divided by 0.78, the median ratio of the liquids' measured tensions to the calculated surface energies. On 46 pairs, changes were 0.73 J/m² off, against 0.84 for predicting none, but changes of substrate alone were no better than predicting none, and Fe, Co and Ni on silica came out about 1 J/m² too low. So the least change is supported only for a change of metal. A single contact angle, fitted to all pairs, does better, at 0.60. Pairs that reacted in the laboratory were left out, though some are allowed here, such as Ti on MgO. The angle was not scored, and the height and the barrier are unchecked. Three pairs that were found later, on Y₂O₃ and BaTiO₃, were missed by 0.4 to 0.6 J/m², and leave those figures nearly as they are. Only 16 of the listed crystals were compared, so the rest are unchecked, as are films of Sb, Bi and compounds.", "properties": {"work of adhesion": {"bar": "missed, with an error in a change of 0.73 J/m² where at most 0.45 was allowed, and 73% of signs right where 80% were needed", "least_change_taken_as_resolved": "0.8 J/m²"}}, "failed": {"a work of adhesion's change between two substrates": "an error in a change of 0.68 J/m², against a bar of 0.45 and 0.60 for predicting no change"}}, "known_limit": "The work to part is the strained film's, while the metal's surface energy is the unstrained one. The contact angle, the cap on the work of adhesion and any interface energy therefore mix the two, and may be biased where the strain changes the film's area by over 5%, as it does in this cell. The size of that bias wasn't calculated.", "work_of_adhesion_J_per_m2": 1.0, "work_to_part_J_per_m2": 1.0, "work_to_part_before_sides_relax_J_per_m2": 1.25, "work_to_part_by_PET_MAD_J_per_m2": 0.73, "given_back_as_sides_relax_J_per_m2": {"film": 0.15, "ceramic": 0.09}, "contact_angle_degrees": 129, "metal_surface_energy_J_per_m2": 2.67, "ceramic_surface_energy_mean_of_both_faces_J_per_m2": 1.26, "first_layer_above_highest_ceramic_atom_angstrom": 2.54, "first_layer_to_nearest_ceramic_atom": {"Rh–O": {"least_angstrom": 2.25, "mean_angstrom": 2.93, "film_atoms": 15, "film_atoms_near_the_least": 3, "near_means_within_angstrom": 0.35}, "Rh–Mg": {"least_angstrom": 2.83, "mean_angstrom": 2.93, "film_atoms": 15, "film_atoms_near_the_least": 15, "near_means_within_angstrom": 0.35}}, "in_the_top_angstrom_of_a_cell_of_the_bare_face": "1 O and 1 Mg", "area_angstrom2": 88.0, "film_principal_strains": [-0.0095, -0.0469], "angle_as_laid_between_film_shortest_in_plane_bond_and_face_shortest_repeat_degrees": 4.4, "k_mesh": [3, 3, 1], "electron_barrier_with_HSE06_edges_eV": 3.85, "ceramic_HSE06_gap_on_its_mesh_eV": 6.61, "barrier_range_over_the_middle_atoms_eV": 0.33, "barrier_definition": "The bulk's HSE06 conduction edge, lined up on the electrostatic potential at the slab's middle atoms, less the slab's r²SCAN+rVV10 Fermi level. The range is the span of those atoms' line-ups. That span is between single sites of a thin, relaxed slab, and isn't the mean's error. In 173 test designs the innermost atoms alone moved the mean by at most about 0.25 eV.", "bulk_HSE06_and_r2SCAN_edges_seconds_on_16_CPUs": 3, "structure_relaxed_by_PET_MAD": {"cell_angstrom": [[2.966, 8.899, 0.0], [-8.899, 2.966, 0.0], [0.0, 0.0, 26.678]], "elements": ["O", "O", "O", "O", "O", "O", "O", "O", "O", "O", "Mg", "Mg", "Mg", "Mg", "Mg", "Mg", "Mg", "Mg", "Mg", "Mg", "O", "O", "O", "O", "O", "O", "O", "O", "O", "O", "Mg", "Mg", "Mg", "Mg", "Mg", "Mg", "Mg", "Mg", "Mg", "Mg", "O", "O", "O", "O", "O", "O", "O", "O", "O", "O", "Mg", "Mg", "Mg", "Mg", "Mg", "Mg", "Mg", "Mg", "Mg", "Mg", "O", "O", "O", "O", "O", "O", "O", "O", "O", "O", "Mg", "Mg", "Mg", "Mg", "Mg", "Mg", "Mg", "Mg", "Mg", "Mg", "Rh", "Rh", "Rh", "Rh", "Rh", "Rh", "Rh", "Rh", "Rh", "Rh", "Rh", "Rh", "Rh", "Rh", "Rh", "Rh", "Rh", "Rh", "Rh", "Rh", "Rh", "Rh", "Rh", "Rh", "Rh", "Rh", "Rh", "Rh", "Rh", "Rh", "Rh", "Rh", "Rh", "Rh", "Rh", "Rh", "Rh", "Rh", "Rh", "Rh", "Rh", "Rh", "Rh", "Rh", "Rh", "Rh", "Rh", "Rh", "Rh", "Rh", "Rh", "Rh", "Rh", "Rh", "Rh", "Rh", "Rh", "Rh", "Rh", "Rh"], "positions_angstrom": [[-4.45, 4.45, 5.5], [-4.45, 7.416, 5.5], [-4.45, 10.383, 5.5], [-1.483, 4.45, 5.5], [-1.483, 7.416, 5.5], [-4.45, 1.483, 5.5], [-7.416, 4.45, 5.5], [1.483, 4.45, 5.5], [1.483, 7.416, 5.5], [-1.483, 1.483, 5.5], [-5.933, 2.966, 5.54], [-5.933, 5.933, 5.54], [-5.933, 8.899, 5.54], [-2.966, 2.966, 5.54], [-2.966, 5.933, 5.54], [-2.966, 8.899, 5.54], [2.966, 8.899, 5.54], [0.0, 2.966, 5.54], [0.0, 5.933, 5.54], [0.0, 8.899, 5.54], [-5.933, 2.966, 7.622], [-5.933, 5.933, 7.622], [-5.933, 8.899, 7.622], [-2.966, 2.966, 7.622], [-2.966, 5.933, 7.622], [-2.966, 8.899, 7.622], [0.0, 0.0, 7.622], [0.0, 2.966, 7.622], [0.0, 5.933, 7.622], [0.0, 8.899, 7.622], [-4.45, 4.45, 7.622], [-4.45, 7.416, 7.622], [-4.45, 10.383, 7.622], [-1.483, 4.45, 7.622], [-1.483, 7.416, 7.622], [-4.45, 1.483, 7.622], [-7.416, 4.45, 7.622], [1.483, 4.45, 7.622], [1.483, 7.416, 7.622], [-1.483, 1.483, 7.622], [-4.473, 4.453, 9.739], [-4.463, 7.413, 9.734], [-4.443, 10.386, 9.738], [-1.484, 4.452, 9.703], [-1.486, 7.424, 9.707], [-4.465, 1.499, 9.728], [-7.395, 4.447, 9.74], [1.502, 4.438, 9.733], [1.494, 7.404, 9.717], [-1.48, 1.479, 9.704], [-5.933, 2.966, 9.725], [-5.934, 5.933, 9.723], [-5.937, 8.897, 9.738], [-2.961, 2.962, 9.727], [-2.957, 5.936, 9.726], [-2.96, 8.903, 9.735], [-0.009, -0.004, 9.732], [-0.007, 2.969, 9.728], [-0.001, 5.937, 9.73], [0.003, 8.897, 9.73], [-5.942, 2.988, 11.938], [-5.931, 5.918, 11.933], [-5.928, 8.869, 11.869], [-2.967, 2.962, 11.769], [-2.962, 5.945, 11.77], [-2.965, 8.925, 11.809], [0.0, -0.016, 11.788], [-0.001, 2.969, 11.773], [0.003, 5.937, 11.781], [0.005, 8.895, 11.779], [-4.392, 4.448, 11.869], [-4.41, 7.43, 11.87], [-4.468, 10.365, 11.883], [-1.476, 4.444, 11.869], [-1.474, 7.396, 11.877], [-4.422, 1.448, 11.886], [-7.476, 4.452, 11.871], [1.452, 4.474, 11.889], [1.475, 7.439, 11.891], [-1.491, 1.496, 11.875], [-2.9, 14.716, 14.118], [-3.07, 12.093, 14.11], [-0.325, 18.438, 14.53], [-0.519, 15.873, 14.578], [-5.063, 16.082, 14.673], [-5.231, 13.52, 14.647], [-5.475, 10.969, 14.58], [-2.722, 17.298, 14.375], [-7.252, 17.467, 14.632], [-7.453, 14.899, 14.62], [-7.666, 12.335, 14.632], [-4.889, 18.659, 14.667], [-0.73, 13.319, 14.623], [-9.82, 13.729, 14.661], [-7.051, 20.048, 14.653], [-2.087, 15.928, 16.641], [-2.292, 13.356, 16.661], [-2.473, 10.794, 16.748], [0.298, 17.115, 16.796], [-4.225, 17.307, 16.817], [-4.417, 14.74, 16.809], [-4.614, 12.174, 16.778], [-1.862, 18.503, 16.733], [-6.418, 18.701, 16.836], [-6.616, 16.125, 16.822], [-6.806, 13.55, 16.81], [-4.035, 19.877, 16.818], [-8.802, 17.516, 16.818], [-8.989, 14.953, 16.832], [-9.183, 12.379, 16.838], [-1.2, 17.162, 18.991], [-1.398, 14.591, 18.991], [-1.596, 12.02, 18.991], [-1.794, 9.449, 18.991], [-3.376, 18.546, 18.991], [-3.574, 15.976, 18.991], [-3.771, 13.405, 18.991], [-3.969, 10.834, 18.991], [-5.551, 19.931, 18.991], [-5.749, 17.36, 18.991], [-5.947, 14.789, 18.991], [-6.144, 12.218, 18.991], [-7.924, 18.744, 18.991], [-8.122, 16.173, 18.991], [-8.32, 13.602, 18.991], [-2.914, 14.657, 21.178], [-3.112, 12.086, 21.178], [-0.343, 18.415, 21.178], [-0.541, 15.844, 21.178], [-5.09, 16.042, 21.178], [-5.288, 13.471, 21.178], [-5.485, 10.9, 21.178], [-2.717, 17.228, 21.178], [-7.265, 17.426, 21.178], [-7.463, 14.855, 21.178], [-7.661, 12.284, 21.178], [-4.892, 18.612, 21.178], [-0.739, 13.273, 21.178], [-9.836, 13.668, 21.178], [-7.067, 19.997, 21.178]]}, "structure_relaxed_by_DFT": {"cell_angstrom": [[2.966, 8.899, 0.0], [-8.899, 2.966, 0.0], [0.0, 0.0, 26.678]], "elements": ["O", "O", "O", "O", "O", "O", "O", "O", "O", "O", "Mg", "Mg", "Mg", "Mg", "Mg", "Mg", "Mg", "Mg", "Mg", "Mg", "O", "O", "O", "O", "O", "O", "O", "O", "O", "O", "Mg", "Mg", "Mg", "Mg", "Mg", "Mg", "Mg", "Mg", "Mg", "Mg", "O", "O", "O", "O", "O", "O", "O", "O", "O", "O", "Mg", "Mg", "Mg", "Mg", "Mg", "Mg", "Mg", "Mg", "Mg", "Mg", "O", "O", "O", "O", "O", "O", "O", "O", "O", "O", "Mg", "Mg", "Mg", "Mg", "Mg", "Mg", "Mg", "Mg", "Mg", "Mg", "Rh", "Rh", "Rh", "Rh", "Rh", "Rh", "Rh", "Rh", "Rh", "Rh", "Rh", "Rh", "Rh", "Rh", "Rh", "Rh", "Rh", "Rh", "Rh", "Rh", "Rh", "Rh", "Rh", "Rh", "Rh", "Rh", "Rh", "Rh", "Rh", "Rh", "Rh", "Rh", "Rh", "Rh", "Rh", "Rh", "Rh", "Rh", "Rh", "Rh", "Rh", "Rh", "Rh", "Rh", "Rh", "Rh", "Rh", "Rh", "Rh", "Rh", "Rh", "Rh", "Rh", "Rh", "Rh", "Rh", "Rh", "Rh", "Rh", "Rh"], "positions_angstrom": [[-4.45, 4.45, 5.5], [-4.45, 7.416, 5.5], [-4.45, 10.383, 5.5], [-1.483, 4.45, 5.5], [-1.483, 7.416, 5.5], [-4.45, 1.483, 5.5], [-7.416, 4.45, 5.5], [1.483, 4.45, 5.5], [1.483, 7.416, 5.5], [-1.483, 1.483, 5.5], [-5.933, 2.966, 5.54], [-5.933, 5.933, 5.54], [-5.933, 8.899, 5.54], [-2.966, 2.966, 5.54], [-2.966, 5.933, 5.54], [-2.966, 8.899, 5.54], [2.966, 8.899, 5.54], [0.0, 2.966, 5.54], [0.0, 5.933, 5.54], [0.0, 8.899, 5.54], [-5.933, 2.966, 7.622], [-5.933, 5.933, 7.622], [-5.933, 8.899, 7.622], [-2.966, 2.966, 7.622], [-2.966, 5.933, 7.622], [-2.966, 8.899, 7.622], [0.0, 0.0, 7.622], [0.0, 2.966, 7.622], [0.0, 5.933, 7.622], [0.0, 8.899, 7.622], [-4.45, 4.45, 7.622], [-4.45, 7.416, 7.622], [-4.45, 10.383, 7.622], [-1.483, 4.45, 7.622], [-1.483, 7.416, 7.622], [-4.45, 1.483, 7.622], [-7.416, 4.45, 7.622], [1.483, 4.45, 7.622], [1.483, 7.416, 7.622], [-1.483, 1.483, 7.622], [-4.475, 4.454, 9.743], [-4.466, 7.416, 9.745], [-4.447, 10.38, 9.747], [-1.486, 4.451, 9.703], [-1.491, 7.427, 9.712], [-4.47, 1.498, 9.732], [-7.396, 4.443, 9.743], [1.506, 4.438, 9.739], [1.498, 7.397, 9.724], [-1.48, 1.474, 9.706], [-5.934, 2.967, 9.713], [-5.934, 5.93, 9.714], [-5.935, 8.892, 9.72], [-2.964, 2.963, 9.714], [-2.96, 5.935, 9.714], [-2.963, 8.904, 9.725], [-0.007, -0.008, 9.719], [-0.007, 2.965, 9.712], [-0.003, 5.934, 9.715], [0.0, 8.897, 9.715], [-5.946, 2.991, 11.961], [-5.934, 5.916, 11.958], [-5.924, 8.853, 11.931], [-2.966, 2.963, 11.771], [-2.965, 5.945, 11.778], [-2.973, 8.93, 11.836], [0.0, -0.029, 11.797], [-0.006, 2.959, 11.767], [-0.001, 5.933, 11.774], [0.001, 8.896, 11.778], [-4.406, 4.444, 11.846], [-4.414, 7.413, 11.848], [-4.464, 10.375, 11.856], [-1.482, 4.444, 11.825], [-1.474, 7.4, 11.836], [-4.423, 1.459, 11.852], [-7.467, 4.449, 11.842], [1.442, 4.456, 11.851], [1.463, 7.434, 11.848], [-1.489, 1.49, 11.828], [-2.913, 14.72, 14.201], [-3.088, 12.114, 14.198], [-0.329, 18.441, 14.465], [-0.526, 15.882, 14.551], [-5.089, 16.1, 14.613], [-5.278, 13.539, 14.589], [-5.501, 10.983, 14.528], [-2.739, 17.319, 14.305], [-7.255, 17.481, 14.57], [-7.458, 14.912, 14.563], [-7.677, 12.343, 14.571], [-4.905, 18.672, 14.605], [-0.727, 13.326, 14.591], [-9.822, 13.733, 14.614], [-7.054, 20.056, 14.593], [-2.073, 15.943, 16.624], [-2.275, 13.368, 16.633], [-2.462, 10.798, 16.697], [0.309, 17.122, 16.749], [-4.223, 17.315, 16.76], [-4.418, 14.751, 16.752], [-4.614, 12.188, 16.718], [-1.857, 18.516, 16.667], [-6.411, 18.708, 16.782], [-6.608, 16.131, 16.771], [-6.801, 13.556, 16.764], [-4.03, 19.884, 16.77], [-8.79, 17.522, 16.776], [-8.981, 14.958, 16.788], [-9.176, 12.386, 16.788], [-1.19, 17.169, 18.935], [-1.387, 14.598, 18.935], [-1.585, 12.027, 18.935], [-1.783, 9.456, 18.935], [-3.365, 18.553, 18.935], [-3.563, 15.982, 18.935], [-3.761, 13.411, 18.935], [-3.958, 10.84, 18.935], [-5.54, 19.937, 18.935], [-5.738, 17.366, 18.935], [-5.936, 14.795, 18.935], [-6.134, 12.224, 18.935], [-7.914, 18.751, 18.935], [-8.111, 16.18, 18.935], [-8.309, 13.609, 18.935], [-2.904, 14.664, 21.122], [-3.101, 12.093, 21.122], [-0.333, 18.421, 21.122], [-0.53, 15.85, 21.122], [-5.079, 16.048, 21.122], [-5.277, 13.477, 21.122], [-5.475, 10.906, 21.122], [-2.706, 17.234, 21.122], [-7.254, 17.432, 21.122], [-7.452, 14.861, 21.122], [-7.65, 12.29, 21.122], [-4.881, 18.619, 21.122], [-0.728, 13.279, 21.122], [-9.825, 13.675, 21.122], [-7.057, 20.003, 21.122]]}, "run_times": ["search of a film's placings with PET-MAD (140 atoms): 89 s on 16 vCPUs (AMD EPYC).", "r²SCAN+rVV10 relaxation of a slab, 5 runs (60 to 140 atoms): 26 to 535 s each on 16 vCPUs (AMD EPYC).", "r²SCAN+rVV10 levels of a slab (140 atoms): 110 s on 16 vCPUs (AMD EPYC)."]}